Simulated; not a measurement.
{"formula": "LiCrCl4", "space_group": "Imma", "property": "electric field gradients and quadrupole couplings", "method": {"name": "r²SCAN+U (U = 1 eV on Cr)", "program": "dft", "known_error": "In our tests on 74 crystals, none a known magnet or with a U, 83 quadrupole couplings lay typically 10% from the measured ones, but small ones can be far off, and in four salts with nearly degenerate d orbitals Fe's Mössbauer splittings were mostly 1.6 to 3 times too large."}, "notes": ["The gradients are for atoms at rest. Vzz is the tensor's principal value of largest size. A coupling is the size of eQVzz/h, for the isotope's tabulated quadrupole moment Q (Stone, IAEA, INDC(NDS)-0833, 2021). A site's number counts its element's sites in the structure's order.", "The gradients are those of the magnetic state, whose order, uneven filling of the orbitals or slight distortion can give a site a gradient or an asymmetry that the structure's symmetry forbids. Where it makes a site's atoms differ, the largest is given. An NQR line leaves out the hyperfine field of that order, which would split it.", "The remaining notes are on the crystal's structure and ground state.", "In our tests on five chlorides and bromides, the gap in r²SCAN with a U was up to 1.5 eV too narrow.", "r²SCAN+U can choose the wrong magnetic order, or give one to a crystal that really has none."], "values": {"sites": {"Li": {"Vzz_1e21_V_per_m2": 0.101, "asymmetry": 0.12, "isotope": "7Li", "quadrupole_coupling_size_MHz": 0.097, "highest_NQR_line_MHz": 0.049}, "Cr": {"Vzz_1e21_V_per_m2": -5.03, "asymmetry": 0.16, "isotope": "53Cr", "quadrupole_coupling_size_MHz": 18.2, "highest_NQR_line_MHz": 9.16}, "Cl1": {"Vzz_1e21_V_per_m2": -12.5, "asymmetry": 0.36, "Vzz_axis": "along c (towards a neighbouring Li)", "isotope": "35Cl", "quadrupole_coupling_size_MHz": 24.6, "highest_NQR_line_MHz": 12.6}, "Cl2": {"Vzz_1e21_V_per_m2": 12.6, "asymmetry": 0.16, "Vzz_axis": "along c (towards a neighbouring Cr)", "isotope": "35Cl", "quadrupole_coupling_size_MHz": 24.8, "highest_NQR_line_MHz": 12.5}}}, "structure": {"cell": {"a": 6.999, "b": 7.249, "c": 10.207}, "sites": [["Li", "4a", 0, 0, 0], ["Cr", "4c", 0.25, 0.25, 0.25], ["Cl", "8h", 0, 0.025, 0.253], ["Cl", "8i", 0.2438, 0.25, 0.022]], "relaxed_in": "r²SCAN+U (U = 1 eV on Cr)", "starting_structure": "a calculated one from the Alexandria database"}, "ground_state": {"method": "r²SCAN+U", "program": "dft", "energy_above_hull_meV_per_atom": 28, "magnetic_order": "antiferromagnetic"}, "notes_on_the_results": {"notes": ["By Löwdin's projections, Cl1's p orbital along the axis of Vzz holds 1.93 electrons, and the two across it 1.74 each on average; Cl2's p orbital along the axis of Vzz holds 1.71 electrons, and the two across it 1.92 each on average. These counts move charge from anions to cations, so they compare only between sites with like neighbours, and to about 0.03 electron. In our tests such counts followed large changes of a gradient, but not always those of about 10%."]}, "run_times": {"this_property": ["r²SCAN+U single point with electric field gradients (24 atoms, 72 k-points, spin-polarised): 38 s on 16 vCPUs (Intel Xeon).", "r²SCAN+U single point (24 atoms, 72 k-points, spin-polarised): 38 s on 16 vCPUs (AMD EPYC).", "Together these used 20 vCPU-minutes."]}}